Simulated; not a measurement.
{"formula": "TiSiO4", "space_group": "F-43m", "property": "electronic permittivity and Born charges", "method": {"name": "HSE06 perturbation theory, with the ions held, on the structure from r²SCAN", "program": "dft", "known_error": "In our tests of HSE06 on 19 crystals without moments, the electronic permittivity was typically 2% from the measured one, and at worst 35% too low."}, "notes": ["The indices and the reflectance, at normal incidence, hold well below the gap and above the vibrations, and the polarisability is by Clausius and Mossotti's relation.", "Tensors have x along a and y in the plane of a and b, and a Born tensor is that of the atom at its site's listed position, with a row for each direction of the field.", "The structure's stability wasn't tested in HSE06.", "The remaining notes are on the crystal's structure and ground state.", "In a wide-gap oxide of Ti, V, Nb, Ta, Mo or W, the gap in r²SCAN is typically 0 to 15% below the measured edge of absorption, by our tests."], "values": {"electronic_permittivity": 2.36, "refractive_index": 1.54, "principal_refractive_indices": [1.536, 1.536, 1.536], "birefringence": 0.0, "reflectance_below_the_gap": 0.045, "electronic_polarisability_Å3_per_formula_unit": 9.14, "electronic_permittivity_tensor": [[2.36, 0, 0], [0, 2.36, 0], [0, 0, 2.36]], "born_charges_e": [{"site": "Ti", "mean": 4.16}, {"site": "Si", "mean": 4.43}, {"site": "O", "mean": -2.15, "tensor": [[-2.15, -1.15, -1.15], [-1.15, -2.15, -1.15], [-1.15, -1.15, -2.15]]}]}, "structure": {"cell": {"a": 7.89}, "sites": [["Ti", "4a", 0, 0, 0], ["Si", "4c", 0.25, 0.25, 0.25], ["O", "16e", 0.1316, 0.1316, 0.1316]], "relaxed_in": "r²SCAN", "starting_structure": "a calculated one from the Alexandria database"}, "ground_state": {"method": "r²SCAN", "program": "dft", "energy_above_hull_meV_per_atom": 85, "magnetic_order": "none"}, "run_times": {"this_property": ["HSE06 single point (6 atoms, 3×3×3 k-mesh): 5 s on 16 vCPUs (AMD EPYC).", "HSE06 DFPT permittivity and Born charges with their ground state (6 atoms, 3×3×3 k-mesh, further k-points of its own for the field's response): 16 s on 16 vCPUs (AMD EPYC).", "Together these used 5.6 vCPU-minutes."]}}